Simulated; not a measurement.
{"formula": "Ti3Mn3Ge2Si", "space_group": "P-62m", "property": "magnetic ground state among collinear orders", "method": {"name": "r²SCAN", "program": "dft", "known_error": "On metals of V to Ni other than oxides and halides in our tests, it told rightly whether a magnet has a net moment or is an antiferromagnet in 82 of 96, made strong magnets' net moments 14% too large on average, and gave moments to 13 of 22 that have no magnetic order. Its competing phases and elements may have used one too. Put on one zero, their energies agreed within 0.13 meV per atom in nine of ten, but about one magnetic run in fifty ended in another state."}, "notes": ["The moments are spins alone, and a site's is that within a sphere whose radius is about 0.4 of its atom's shortest bond.", "The polarisation is averaged over about 0.1 eV.", "Moments that are too large can reverse the polarisation's sign, as they do in iron.", "In our tests r²SCAN made most magnetic metals' net moments too large, a few by over half. A weak moment can be several times too large, and even a large one may not be real.", "r²SCAN's large moments on Mn made several metals' volumes over 5% too large in our tests."], "caution": "Some of these results are doubtful; see the notes after them.", "structure": {"cell": {"a": 6.546, "c": 3.599}, "sites": [["Ti", "3f", 0.41, 0, 0], ["Mn", "3g", 0.7542, 0, 0.5], ["Ge", "2d", "1/3", "2/3", 0.5], ["Si", "1a", 0, 0, 0]], "relaxed_in": "r²SCAN", "starting_structure": "a calculated one from the Open Quantum Materials Database"}, "values": {"magnetic_order": "ferrimagnetic", "kind_of_order_is_decided_in_this_method": true, "net_moment_μB_per_formula_unit": 7.63, "magnetisation_T": 0.67, "site_moments_μB": {"Ti": -0.59, "Mn": 3.22, "Si": -0.09}, "spin_polarisation_at_fermi_level_percent": 45, "list_of_orders": [{"order": "parallel spins on Mn with Ti opposed", "energy_meV_per_magnetic_atom": 0}, {"order": "spins opposed in none of the Mn–Mn pairs at 2.79 Å, half at 3.60 Å and none at 4.36 Å", "energy_meV_per_magnetic_atom": 103}, {"order": "spins opposed in none of the Mn–Mn pairs at 2.79 Å, none at 3.60 Å and 2/3 at 4.36 Å", "energy_meV_per_magnetic_atom": 106}, {"order": "spins opposed in 2/3 of the Mn–Mn pairs at 2.79 Å, none at 3.60 Å and 1/3 at 4.36 Å", "energy_meV_per_magnetic_atom": 141}]}, "ground_state": {"method": "r²SCAN", "program": "dft", "energy_above_hull_meV_per_atom": 0}, "notes_on_the_results": {"notes": ["By their coarse meshes of k-points, the list's energies can be several meV off.", "This is the lowest state found from 16 collinear starts. The list's distances and energies, per Mn, are from rougher runs with fewer k-points, on the structure relaxed from parallel spins. With the two compared states relaxed and with the full k-points, the best other state whose large spins aren't parallel (spins opposed in none of the pairs at 2.79 Å, none at 3.60 Å and 2/3 at 4.36 Å) lies 94 meV per Mn higher. The list leaves out further states, from +163 up."]}}